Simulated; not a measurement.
{"formula": "BaMgAl", "space_group": "C2/m", "property": "Bader charges", "method": {"name": "r²SCAN, with Bader's analysis of the density", "program": "our DFT code", "known_error": "In our tests on over 100 crystals, our DFT code's and VASP's mean charges of an element differed by 0.01 e in the median, and by about 0.3 e at most, in perchlorates, where our DFT code's match a calculation with all the electrons."}, "notes": ["A Bader charge is not an oxidation state: in a salt it's usually smaller, and in an alloy it also counts how the atoms share the space.", "Our own script averages the atoms' charges, and gives any maximum of the density on a bond between two like atoms of a non-metal or metalloid to those atoms.", "Electrons between the atoms, as in an electride, count as an atom's unless the density has a maximum there."], "caution": "The crystal's structure or ground state is in some doubt; see the notes after the results.", "structure": {"cell": {"a": 14.144, "b": 4.469, "c": 6.545, "beta": 99.4}, "sites": [["Ba", "4i", 0.1185, 0, 0.3439], ["Mg", "4i", 0.4085, 0, 0.1407], ["Al", "4i", 0.2251, 0, 0.8839]], "relaxed_in": "r²SCAN", "starting_structure": "a calculated one from the Alexandria database"}, "values": {"mean_charges_e": {"Ba": 1.09, "Mg": 0.36, "Al": -1.45}, "mean_basin_volumes_Å3": {"Ba": 34.5, "Mg": 26.9, "Al": 40.7}}, "ground_state": {"method": "r²SCAN", "program": "our DFT code", "energy_above_hull_meV_per_atom": 90, "magnetic_order": "ferromagnetic", "kind_of_order_is_decided_in_this_method": false}, "notes_on_the_results": {"notes": ["The remaining notes are on the crystal's structure and ground state.", "The magnetic order is undecided, since the lowest states are too close to rank with confidence. DFT often gives a metal weak moments that the real one lacks, so this one's may not be real."]}, "run_times": {"this_property": ["Our DFT code, r²SCAN single point with Bader charges (6 atoms, 540 k-points, spin-polarised): 25 s on 16 vCPUs (AMD EPYC)."]}}